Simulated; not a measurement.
{"formula": "C10H9NO", "space_group": "P2_1", "property": "orbital make-up of the electronic states", "method": {"name": "r²SCAN+rVV10, with Löwdin's projections of the states", "program": "our DFT code", "known_error": "In our tests on 61 crystals, our DFT code and VASP agreed within 0.05 eV on a centre and 1 point on a share nine times in ten, but another choice of orbitals often changes a share by 10 to 60% of itself, and typically moves a centre by 0.1 eV, or by 0.3 for an early metal's d and 0.7 for a metal's p."}, "notes": ["Our DFT code projects the states on free atoms' orbitals, made orthogonal by Löwdin's method, and our own script averages over energy, so counts and shares are approximate.", "A shell's centre is the mean energy of the middle 80% of its filled states, over all its element's atoms, and its marks are the means around their 10% and 90% points. Its count includes its share of the bonds, so a formally empty shell has one too.", "What a shell has below the lowest energy that is counted, as in the 2s bands of N, O and F, is left out, so its count can be short.", "Energies are from the valence-band top, and states are counted down to −12 eV. A shell may have gaps between its marks, so its centre is a mean and needn't be a level. Weight in a distant band can pull a mark far out, and the centre too.", "The shares of the highest filled and the lowest empty state are means over any states that are degenerate with them. Those within 0.3 eV can differ, since a flatter band nearby can outweigh that state.", "The rest of the states lies in shells that aren't named, such as most elements' outer s, or in no orbital, as between the atoms.", "The remaining notes are on the crystal's structure and ground state.", "In a crystal of molecules, the gap in r²SCAN+rVV10 was typically 35 to 45% narrower than by G₀W₀ in our tests."], "values": {"filled_shells": {"C 2p": {"electrons_per_atom": 2.8, "centre_eV": -4.31, "lower_mark_eV": -8.5, "upper_mark_eV": -0.8}, "H 1s": {"electrons_per_atom": 0.7, "centre_eV": -4.98, "lower_mark_eV": -8.9, "upper_mark_eV": -2.3}, "O 2p": {"electrons_per_atom": 4.6, "centre_eV": -2.89, "lower_mark_eV": -6.3, "upper_mark_eV": -0.1}, "N 2p": {"electrons_per_atom": 3.5, "centre_eV": -2.5, "lower_mark_eV": -3.8, "upper_mark_eV": -1.8}}, "shares_within_0.3_eV_of_the_valence_band_top_percent": {"O 2p": 57, "C 2p": 38, "H 1s": 1, "N 2p": 1, "the rest": 3}, "shares_within_0.3_eV_of_the_conduction_band_bottom_percent": {"C 2p": 74, "O 2p": 19, "H 1s": 3, "the rest": 4}, "shares_of_the_highest_filled_state_percent": {"O 2p": 64, "C 2p": 31, "H 1s": 1, "N 2p": 1, "the rest": 3}, "shares_of_the_lowest_empty_state_percent": {"C 2p": 75, "O 2p": 18, "H 1s": 3, "the rest": 4}}, "structure": {"cell": {"a": 7.089, "b": 5.411, "c": 10.179, "beta": 99.35}, "sites": [["C", "2a", 0.146, 0.0155, 0.3722], ["C", "2a", 0.1756, 0.0151, 0.5104], ["C", "2a", 0.2084, 0.8177, 0.3033], ["C", "2a", 0.2221, 0.2042, 0.0208], ["C", "2a", 0.2492, 0.0319, 0.8022], ["C", "2a", 0.2705, 0.8171, 0.5809], ["C", "2a", 0.2973, 0, 0.9529], ["C", "2a", 0.3013, 0.619, 0.3728], ["C", "2a", 0.3074, 0.8097, 0.7288], ["C", "2a", 0.3336, 0.6194, 0.5108], ["H", "2a", 0.0753, 0.1702, 0.3174], ["H", "2a", 0.095, 0.059, 0.7731], ["H", "2a", 0.1244, 0.1696, 0.5624], ["H", "2a", 0.1831, 0.8155, 0.1956], ["H", "2a", 0.2361, 0.8273, 0.9828], ["H", "2a", 0.3167, 0.1987, 0.77], ["H", "2a", 0.3462, 0.4638, 0.3182], ["H", "2a", 0.4085, 0.4682, 0.5664], ["H", "2a", 0.4517, 0.9923, 0.9865], ["O", "2a", 0.3815, 0.6299, 0.789], ["N", "2a", 0.1621, 0.3699, 0.0725]], "relaxed_in": "r²SCAN+rVV10", "starting_structure": "a measured one from the Crystallography Open Database"}, "ground_state": {"method": "r²SCAN+rVV10", "program": "our DFT code", "energy_above_hull_meV_per_atom": 208, "magnetic_order": "none"}, "notes_on_the_results": {"notes": ["The remaining notes are on the crystal's structure and ground state.", "Its volume ends 9% smaller than in the measured structure from which it began. The calculation leaves out thermal and zero-point expansion."]}, "run_times": {"this_property": ["Our DFT code, r²SCAN+rVV10 single point with density of states (42 atoms, 60 k-points, 480-point k-mesh for the density of states): 95 s on 16 vCPUs (AMD EPYC)."]}}